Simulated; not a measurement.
{"property": "formation energy and charge levels of a defect in a 2D semiconductor or insulator", "host": "monolayer GeSe (puckered)", "formula": "GeSe", "defect": "Bi on a site of Se", "symbol": "Bi_Se", "series": ["Atoms on a site of Se, in monolayer GeSe, with what is put in changing", "Monolayers with Bi on the site of an anion, with the host changing"], "method": "Plane-wave PAW DFT in our DFT code, on a free-standing monolayer that repeats only in its plane, with no symmetry and no vibrations. r²SCAN+rVV10 made 85 rough relaxations in a cell of 48 sites at one k-point, from different sites, remade bonds, random moves and net spins, and from the lowest neutral shapes among 120 relaxations in a learned potential. The search had no starts from the learned potential PET-MAD. In 3,051 other cases its starts gave a neutral form over 0.1 eV (4% of a typical gap) below the other first starts' in 1.0%, and such a form of another defect in 2.4%. That test covered only neutral states. r²SCAN+rVV10 relaxed the lowest few at each charge in the main cell of 100 sites at Γ, and HSE06, which has no dispersion here, relaxed the lowest few of those, and each charge's shape at the next. r²SCAN+rVV10 also tried HSE06's lowest. rev-vdW-DF2 relaxed only r²SCAN+rVV10's lowest, or failing that HSE06's. Each of these three functionals has its own lattice, which is held. Forces were brought under 0.025 eV/Å. The charges from −2 to +2 were tried. The screened hybrid is a single point on HSE06's structure. It is r²SCAN with a share of exact exchange that follows the sheet's calculated screening, from 8% at short range to 100% at long range. Spin–orbit coupling is only in the values that name it, which are single points with any moment along the normal. Each listed charge's lowest state in the main cell was tested by our DFT code's search for lower electronic states. A charged cell is corrected to a lone defect by our own form of the dielectric-slab correction (after Komsa and others, Phys. Rev. X 4, 031044), with r²SCAN+rVV10's static polarisabilities and the far atoms' potentials.", "lab_check_and_known_error": "This kind missed its lab check for levels, sites and ionisation energies, and passed it for the type of doping. The levels were measured by tunnelling in Mo and W dichalcogenides on substrates, while these sheets are free, and are themselves uncertain by 0.1 to 0.35 eV. With spin–orbit shifts added, HSE06's one-electron levels missed 21 measured depths by 0.30 eV on average (14% of the gap, against a mark of 10%), mostly by being shallower, and ordered 87% of clearly different pairs rightly. Its charge transition levels missed 12 by 0.29 eV (15%), the screened hybrid's by 0.27 (14%), and both ordered only 55% rightly. HSE06 had the measured type of doping in 24 of 26 cases, and the site, shape or spin in 10 of 14, some of them measured on thicker crystals, and two hosts' ionisation energies missed by 3% on average. Before doubtful measurements were set aside those were 25 of 29, 10 of 15 and, for three hosts, 6%. No formation energy was checked against a measurement. In r²SCAN+rVV10, and mostly in Mo and W dichalcogenides, a cell about twice as large moved formation energies and levels by 0.02 eV on average (under 1% of the mean energy or gap), though a shallow carrier's can move by 0.2. In that functional VASP repeated 49 formation energies to 0.02 eV on average (0.7% of their mean size), and 99 levels to under 0.01 eV (0.3% of the gap). In 59 cases from across this kind, a search with three times the starts found an HSE06 state that was over 0.1 eV lower (4% of a typical gap) at 10 of 195 charges, by up to 0.85 eV, though at none in a Mo or W dichalcogenide.", "definitions": "A defect counts as named while its guests stay near their sites and no other atom leaves its own by most of a bond. Other defects of the same atoms, such as swaps, weren't searched in full. Charge transition levels are thermodynamic, between the lowest shapes and spins found at each charge, and include the weakly screened energy of charging a sheet in vacuum. Of the band gaps, only the screened hybrid's and G₀W₀'s have that energy too, so a level just beyond another method's edge (a negative depth) can be inside a free sheet's gap. The screened hybrid's depths can be a few tenths of an eV too large, as its gap is mostly wider than G₀W₀'s and lacks spin–orbit coupling. A substrate or a dielectric would narrow the gap, and make donors and acceptors shallower. A carrier spreads over the cell if its mean weight on the outer half of the atoms is over 60% of that on all. A charge that is only such a carrier isn't counted, and a method that doesn't hold a charge has no value for its levels. A defect that is positive at mid-gap acts as a donor, and one that is negative as an acceptor, while a neutral one may still be a deep trap. There two charges are given where a level lies within 0.1 eV, and a neutral defect's spread carrier counts as given up. The screening length is 2π times the in-plane polarisability. One-electron levels are Kohn–Sham eigenvalues above that method's valence band, aligned by the far atoms with no charge correction. They're among the ten bands on either side of the last filled one, less those that spread over the cell. Without spin or spin–orbit coupling each holds two electrons. HSE06's solid reservoirs have r²SCAN+rVV10's cells, which are scaled to its own minimum unless they hold layers, chains or molecules. In a limit that is rich in one of the host's elements, the monolayer sets the other's, and no further compound is considered. A method in which the monolayer is unstable against its elements has no such limits. Heights count from the bent sheet, and nearest atoms are in Å from the defect's middle, with z along the normal. Moments are Hirshfeld's. A small v is a vacancy.", "notes": ["In HSE06 the level to the charge +2 lies well inside the valence band, and isn't listed.", "In r²SCAN+rVV10 the level to the charge -2 lies well inside the conduction band, and isn't listed."], "host_values": {"lattice_constants_Å": {"HSE06": [3.798, 4.605], "r²SCAN+rVV10": [3.765, 4.633], "rev-vdW-DF2": [3.96, 4.285]}, "bonds_in_HSE06_Å": {"Ge–Se": [2.52, 2.57]}, "band_gap_eV": {"HSE06": 1.91, "screened hybrid": 2.65, "r²SCAN+rVV10": 1.61, "rev-vdW-DF2": 1.19, "r²SCAN+rVV10 with spin–orbit coupling": 1.57, "G₀W₀ from r²SCAN, on HSE06's structure": 2.65}, "valence_band_from_the_vacuum_eV": {"HSE06": -5.12, "screened hybrid": -5.51, "r²SCAN+rVV10": -4.99, "rev-vdW-DF2": -4.71, "r²SCAN+rVV10 with spin–orbit coupling": -4.97}, "static_screening_length_in_r²SCAN+rVV10_Å": 46.0, "carriers_trapped_by_the_perfect_sheet": {"about": "In the same cells and methods, the sheet with no defect was searched for a pair of holes or of electrons that traps itself, from joined atoms and broken bonds, and in HSE06 for a single carrier, from a few distortions. A positive depth means that they are lower trapped than in the band, and a negative one that the state is metastable. No barrier to trapping was calculated, and none of this was checked against a measurement.", "states": [{"carriers": "an electron", "structure_in_HSE06": "No bond is made or broken. The largest moment is 0.23 μB, on Ge.", "transition": "(0/-1)", "below_the_conduction_band_eV": {"HSE06": -0.34, "screened hybrid": 0.04}}, {"carriers": "two electrons", "structure_in_HSE06": "Of the host's atoms, these have drawn together: Ge–Ge from 3.94 to 2.61 Å, Ge–Se from 3.45 to 2.61 Å and Ge–Se from 3.45 to 2.74 Å. Of the host's atoms, these have drawn apart: Ge–Se from 2.57 to 3.12 Å, Ge–Se from 2.57 to 3.16 Å and Ge–Se from 2.57 to 3.47 Å. The sheet bends by 0.3 Å across the cell.", "transition": "(0/-2)", "below_the_conduction_band_eV": {"HSE06": -0.17, "screened hybrid": 0.22, "r²SCAN+rVV10": -0.33}}]}, "formation_energy_eV_per_formula_unit": {"HSE06": -0.36, "r²SCAN+rVV10": -0.17, "rev-vdW-DF2": -0.29}}, "formation_energy_when_neutral_eV": {"caution": "Some of these results are doubtful; see the notes after them.", "from solid Bi (R-3m) and solid Se (P3_121)": {"HSE06": 1.88, "r²SCAN+rVV10": 1.83, "rev-vdW-DF2": 1.55}, "on the two limits": "They are lower bounds, since a guest's own compounds with the host's elements may form first, which can raise them by several eV.", "Ge-rich, with Bi from solid Bi (R-3m)": {"HSE06": 1.52, "r²SCAN+rVV10": 1.66, "rev-vdW-DF2": 1.26}, "Se-rich, with Bi from solid Bi (R-3m)": {"HSE06": 1.88, "r²SCAN+rVV10": 1.83, "rev-vdW-DF2": 1.55}, "notes_on_the_results": {"caution": ["In rev-vdW-DF2 a carrier spreads over the cell, unlike in HSE06."]}}, "charge_with_the_Fermi_level_at_mid_gap": {"HSE06": "-1", "screened hybrid": "-1", "r²SCAN+rVV10": "0 or -1", "rev-vdW-DF2": "-1"}, "charges_stable_within_the_gap": {"HSE06": [1, 0, -1], "screened hybrid": [1, 0, -1]}, "charge_transition_levels": [{"transition": "(+1/0)", "caution": "Some of these results are doubtful; see the notes after them.", "from_the_vacuum_eV": {"HSE06": -4.91, "screened hybrid": -5.03, "r²SCAN+rVV10": -4.9, "r²SCAN+rVV10 with spin–orbit coupling": -4.87}, "above_the_valence_band_eV": {"HSE06": 0.2, "screened hybrid": 0.49, "r²SCAN+rVV10": 0.09, "r²SCAN+rVV10 with spin–orbit coupling": 0.1}, "below_the_conduction_band_eV": {"HSE06": 1.7, "screened hybrid": 2.17, "r²SCAN+rVV10": 1.52, "r²SCAN+rVV10 with spin–orbit coupling": 1.47}, "notes_on_the_results": {"caution": ["The defect overlaps its images, so this value depends on the cell's size. In r²SCAN+rVV10 it moves by -0.14 eV from Γ to the zone's boundary."]}}, {"transition": "(0/-1)", "caution": "Some of these results are doubtful; see the notes after them.", "from_the_vacuum_eV": {"HSE06": -4.27, "screened hybrid": -4.31, "r²SCAN+rVV10": -4.24, "rev-vdW-DF2": -4.19, "r²SCAN+rVV10 with spin–orbit coupling": -4.18}, "above_the_valence_band_eV": {"HSE06": 0.84, "screened hybrid": 1.2, "r²SCAN+rVV10": 0.75, "rev-vdW-DF2": 0.52, "r²SCAN+rVV10 with spin–orbit coupling": 0.79}, "below_the_conduction_band_eV": {"HSE06": 1.06, "screened hybrid": 1.45, "r²SCAN+rVV10": 0.86, "rev-vdW-DF2": 0.67, "r²SCAN+rVV10 with spin–orbit coupling": 0.78}, "notes_on_the_results": {"caution": ["In rev-vdW-DF2 a carrier spreads over the cell, unlike in HSE06."]}}], "agreement_of_the_methods": "HSE06, r²SCAN+rVV10 and rev-vdW-DF2 agree on the sign of the formation energy from the elements, and span 0.33 eV, or 18% of the largest. HSE06, screened hybrid, r²SCAN+rVV10 and rev-vdW-DF2 agree on its charge at mid-gap, though a level lies close to there. From the vacuum, the 3 functionals' (+1/0) levels span 0.13 eV, or 7% of HSE06's gap. From the vacuum, the 4 functionals' (0/-1) levels span 0.12 eV, or 6% of HSE06's gap.", "states": [{"charge": 1, "method": "HSE06", "net_spin_μB": 0, "structure": "One Bi lies 0.75 Å outwards and 0.38 Å sideways from a site of Se, with 4 Ge at 2.83, 2.90, 2.95 and 2.98 Å. The sheet bends by 0.2 Å across the cell.", "Bader_charges_e": ["Bi +0.07"], "one_electron_levels_in_the_gap_eV": {"HSE06": ["0.79: empty, 50% on Ge, 37% on Se, 13% on Bi"], "r²SCAN+rVV10 with spin–orbit coupling": ["0.46 (×2): empty"]}, "charge_correction_eV": 0.56, "nearest_atoms": ["Bi 0.00 0.00 1.77", "Ge -0.27 -0.08 -1.17", "Ge -2.13 1.82 1.05", "Ge 1.86 2.05 1.19", "Ge 1.46 -2.41 0.81", "Ge -2.19 -2.45 1.01", "Se 3.66 0.29 1.06", "Se -2.11 2.46 -1.32", "Se -4.08 0.34 1.09", "Se 1.71 2.54 -1.28", "Se -2.16 -1.85 -1.42"], "next_states_found": [{"higher_by_eV": {"HSE06": 0.13}, "net_spin_μB": 0, "structure": "One Bi lies 0.21 Å inwards and 0.08 Å sideways from a site of Se, with 3 Ge at 2.82 Å. The sheet bends by 0.4 Å across the cell."}, {"higher_by_eV": {"HSE06": 0.22}, "net_spin_μB": 2, "structure": "One Bi lies 0.73 Å outwards and 0.27 Å sideways from a site of Se, with 5 Ge at 2.91 (×2), 2.94 and 3.18 (×2) Å. The sheet bends by 0.2 Å across the cell."}]}, {"charge": 0, "method": "HSE06", "net_spin_μB": 1, "structure": "One Bi lies 0.71 Å outwards and 0.19 Å sideways from a site of Se, with 3 Ge at 2.83 (×2) and 2.87 Å.", "largest_moments_μB": ["Bi 0.19", "Ge 0.12", "Ge 0.12"], "Bader_charges_e": ["Bi -0.06"], "one_electron_levels_in_the_gap_eV": {"HSE06": ["0.32: up, filled, 45% on Se, 43% on Ge, 12% on Bi", "0.08: down, filled, 50% on Ge, 28% on Se, 22% on Bi", "0.73: down, empty, 47% on Ge, 36% on Se, 16% on Bi"], "r²SCAN+rVV10 with spin–orbit coupling": ["0.11: filled", "0.33: filled", "0.55: empty"]}, "nearest_atoms": ["Bi 0.00 0.00 1.89", "Ge 0.00 -0.26 -0.96", "Ge -2.03 1.88 1.30", "Ge 2.03 1.88 1.30", "Ge 1.86 -2.59 1.14", "Ge -1.87 -2.59 1.14", "Se 1.91 2.39 -1.16", "Se -1.91 2.39 -1.16", "Se 1.90 -2.03 -1.28", "Se -1.90 -2.03 -1.28", "Se -3.89 0.17 1.20", "Se 3.88 0.17 1.21"]}, {"charge": -1, "method": "HSE06", "net_spin_μB": 0, "structure": "One Bi lies 0.69 Å outwards and 0.25 Å sideways from a site of Se, with 3 Ge at 2.83 Å. The sheet bends by 0.2 Å across the cell.", "Bader_charges_e": ["Bi -0.22"], "one_electron_levels_in_the_gap_eV": {"HSE06": ["0.03: filled, 50% on Ge, 27% on Se, 23% on Bi", "0.40: filled, 45% on Ge, 41% on Se, 14% on Bi"], "r²SCAN+rVV10 with spin–orbit coupling": ["0.22 (×2): filled", "0.46 (×2): filled"]}, "charge_correction_eV": 0.58, "nearest_atoms": ["Bi 0.00 0.00 2.02", "Ge 0.00 -0.29 -0.79", "Ge -2.04 1.91 1.57", "Ge 2.04 1.91 1.57", "Ge -1.87 -2.54 1.27", "Ge 1.87 -2.54 1.27", "Se 1.90 2.44 -0.92", "Se -1.90 2.45 -0.92", "Se 1.91 -2.03 -1.17", "Se -1.92 -2.03 -1.17", "Se -3.90 0.14 1.30", "Se 3.90 0.14 1.30"]}], "lowest_neutral_shapes_of_the_search": [{"method": "r²SCAN+rVV10, roughly, in the small cell", "above_the_lowest_eV": 0.0, "net_spin_μB": 1, "structure": "One Bi lies 0.69 Å outwards and 0.24 Å sideways from a site of Se, with 4 Ge at 2.81, 2.83, 2.90 and 3.21 Å."}, {"method": "r²SCAN+rVV10, roughly, in the small cell", "above_the_lowest_eV": 0.09, "net_spin_μB": 1, "structure": "One Bi lies 0.20 Å outwards and 0.12 Å sideways from a site of Se, with 3 Ge at 2.81 Å."}, {"method": "r²SCAN+rVV10, roughly, in the small cell", "above_the_lowest_eV": 0.58, "net_spin_μB": 1, "structure": "One Ge lies 0.86 Å inwards and 1.39 Å sideways from a site of Se, with 2 Se at 2.47 and 2.49 Å, 1 Ge at 2.59 Å and 1 Bi at 2.66 Å. From it, that site's other neighbours are 1 Ge at 3.95 Å. One Bi lies 1.29 Å outwards and 0.10 Å sideways from a site of Se, with 2 Ge at 2.66 and 2.81 Å. A site of Ge is empty, and around it Se–Se is 3.77 Å, against 3.78 Å in the perfect sheet. Those two sites are 2.56 Å apart. The sheet bends by 0.3 Å across the cell."}], "run_times": ["r²SCAN+rVV10 single point in our DFT code (48 atoms): 20 s on 4 vCPUs (AMD EPYC).", "r²SCAN+rVV10 rough relaxations of the search, up to eight in turn, in our DFT code, 18 runs (48 atoms): 237 to 3,660 s each on 4 vCPUs (AMD EPYC 9755).", "relaxations with a learned potential, and not DFT (48 atoms): 3 s on one shared H100.", "r²SCAN+rVV10 single point in our DFT code, 6 runs (100 atoms): 39 to 219 s each on 16 vCPUs (AMD EPYC, AMD EPYC 9755).", "r²SCAN+rVV10 relaxation in our DFT code, 14 runs (100 atoms): 204 to 701 s each on 16 vCPUs (AMD EPYC 9755).", "HSE06 single point in our DFT code (100 atoms): 10 s on one H200.", "HSE06 relaxation in our DFT code, 10 runs (100 atoms): 14 to 36 s each on one H100.", "HSE06 search for a lower electronic state in our DFT code, 4 runs (100 atoms): 33 to 39 s each on one H100.", "r²SCAN+rVV10 search for a lower electronic state in our DFT code, 4 runs (100 atoms): 347 to 613 s each on 16 vCPUs (AMD EPYC 9755).", "screened hybrid single point in our DFT code (100 atoms): 30 s on one H200.", "screened hybrid single point with a search for a lower electronic state in our DFT code, 4 runs (100 atoms): 56 to 113 s each on one H100.", "rev-vdW-DF2 single point in our DFT code (100 atoms): 35 s on 16 vCPUs (AMD EPYC).", "rev-vdW-DF2 relaxation with a search for a lower electronic state in our DFT code, 4 runs (100 atoms): 115 to 558 s each on 16 vCPUs (AMD EPYC 9755).", "r²SCAN+rVV10 spin–orbit single point in our DFT code (100 atoms): 13 s on one H200.", "r²SCAN+rVV10 spin–orbit single point with a search for a lower electronic state in our DFT code, 4 runs (100 atoms): 13 to 33 s each on one H100."]}